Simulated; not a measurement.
{"formula": "AgNb2F12", "space_group": "P-1", "property": "electronic permittivity and Born charges", "method": {"name": "HSE06 perturbation theory, with the ions held, on the structure from r²SCAN+rVV10, in its magnetic order", "program": "dft", "known_error": "In our tests of HSE06 on 15 magnetic insulators, beside four in which it gave no value or didn't finish, the electronic permittivity was typically 6% from the measured one, and no crystal's mean error was much over 10%, except in two compounds of Eu, whose values were 20 and 51% too high, but no tested crystal was made of layers or chains or had a moment on a 4d or 5d metal."}, "notes": ["The indices and the reflectance, at normal incidence, hold well below the gap and above the vibrations, and the polarisability is by Clausius and Mossotti's relation. A single permittivity is a mean over directions, and the single index and the reflectance follow from the mean electronic permittivity. The principal indices are listed lowest first, and the birefringence is their spread.", "Tensors have x along a and y in the plane of a and b, and a Born tensor is that of the atom at its site's listed position, with a row for each direction of the field. An element's sites are numbered in the structure's order.", "The structure's stability wasn't tested in HSE06.", "The remaining notes are on the crystal's structure and ground state.", "Without a U, the gap in r²SCAN+rVV10 of a compound with moments on an open d shell can be several times too narrow.", "r²SCAN+rVV10 can choose the wrong magnetic order, or give one to a crystal that really has none."], "caution": "Some of these results are doubtful; see the notes after them.", "values": {"electronic_permittivity": 2.44, "refractive_index": 1.56, "principal_refractive_indices": [1.507, 1.586, 1.593], "birefringence": 0.086, "reflectance_below_the_gap": 0.048, "electronic_polarisability_Å3_per_formula_unit": 16.2, "electronic_permittivity_tensor": [[2.41, 0.04, -0.11], [0.04, 2.52, 0.05], [-0.11, 0.05, 2.39]], "born_charges_e": [{"site": "Ag", "mean": 2.47, "tensor": [[2.28, 0.19, -0.09], [0.11, 2.91, 0.1], [-0.63, 0.08, 2.21]]}, {"site": "Nb", "mean": 5.41, "tensor": [[5.34, -0.02, -0.56], [0.26, 5.38, 0.03], [0.17, 0.17, 5.51]]}, {"site": "F1", "mean": -0.98, "tensor": [[-1.33, 0.6, 0.07], [0.58, -1.05, -0.08], [-0.05, 0.01, -0.56]]}, {"site": "F2", "mean": -0.98, "tensor": [[-0.79, -0.44, -0.22], [-0.49, -1.24, -0.42], [-0.36, -0.54, -0.92]]}, {"site": "F3", "mean": -1.24, "tensor": [[-1.17, -0.58, 0.78], [-0.58, -1.06, 0.77], [0.58, 0.58, -1.49]]}, {"site": "F4", "mean": -1.25, "tensor": [[-0.68, -0.16, -0.14], [-0.25, -1.79, -1.03], [-0.2, -0.9, -1.27]]}, {"site": "F5", "mean": -1.01, "tensor": [[-0.78, -0.22, 0.55], [-0.21, -0.7, 0.35], [0.52, 0.42, -1.56]]}, {"site": "F6", "mean": -1.19, "tensor": [[-1.73, 0.73, -0.43], [0.64, -1.0, 0.33], [-0.35, 0.22, -0.83]]}]}, "structure": {"cell": {"a": 4.973, "b": 5.422, "c": 8.81, "alpha": 76.46, "beta": 88.35, "gamma": 65.26}, "sites": [["Ag", "1a", 0, 0, 0], ["Nb", "2i", 0.2326, 0.5262, 0.7211], ["F", "2i", 0.1677, 0.2449, 0.2736], ["F", "2i", 0.1807, 0.2804, 0.6239], ["F", "2i", 0.1997, 0.2779, 0.9244], ["F", "2i", 0.2873, 0.7415, 0.8659], ["F", "2i", 0.2954, 0.7512, 0.5453], ["F", "2i", 0.3526, 0.6892, 0.2254]], "relaxed_in": "r²SCAN+rVV10", "starting_structure": "a guess, made by putting other elements into another crystal's structure, and relaxing or resizing it with learned potentials"}, "ground_state": {"method": "r²SCAN+rVV10", "program": "dft", "energy_above_hull_meV_per_atom": 0, "magnetic_order": "ferromagnetic", "kind_of_order_is_decided_in_this_method": false}, "notes_on_the_results": {"notes": ["Light that passes straight through the layers has indices of 1.546 and 1.592, which differ by 0.046.", "Where the gap without exact exchange is narrow or closed, as it is here, HSE06's electronic permittivity can be far off.", "The remaining notes are on the crystal's structure and ground state.", "The magnetic order is undecided, since the lowest states are too close to rank with confidence."]}, "run_times": {"this_property": ["HSE06 single point (15 atoms, 48 k-points, spin-polarised): 42 s on 16 vCPUs (AMD EPYC).", "HSE06 DFPT permittivity and Born charges with their ground state (15 atoms, 48 k-points, further k-points of its own for the field's response, spin-polarised): 6.5 min on 32 vCPUs (AMD EPYC).", "Together these used 3.7 vCPU-hours."]}}